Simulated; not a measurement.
{"formula": "Mg2InWO6", "space_group": "P1", "property": "refractive index and optical absorption", "method": {"name": "r²SCAN+U by independent particles, moved to HSE06's gap, without excitons, local fields, phonons or spin–orbit coupling", "program": "dft", "known_error": "We have no test on magnets, and in our tests on 54 other crystals with direct gaps over 1.2 eV, it missed the refractive index measured below the gap by 3% on average."}, "notes": ["Those differ slightly, which adds to the error of any difference between the runs, and can by itself fail a check.", "In a magnet one shift for all transitions is crude, and those within an ion's own shell, which colour many such crystals, are missing. If p, d or f levels of W form a band edge, spin–orbit coupling mixes them, which can brighten a weak or forbidden transition, though not one that parity forbids, and can shrink the spread between polarisations.", "Spin–orbit coupling, which is left out, may change the gap and this spectrum.", "The onsets share the error of HSE06's gap. In our one test on a magnet of a 4d or 5d metal HSE06's gap was about 2 eV wider than the measured one, and in 44 magnetic insulators of 3d metals it missed by 0.7 eV on average.", "Coordinates of k are in the reciprocal axes of the conventional cell.", "The remaining notes are on the crystal's structure and ground state.", "The gap in r²SCAN+U may be too narrow, but a U on Mo or W can also open a gap in a crystal that is really a metal.", "The magnetic orders were compared without spin–orbit coupling, which is strong on W, and can change which is lowest.", "r²SCAN+U can choose the wrong magnetic order, or give one to a crystal that really has none.", "A U can give moments to a compound with one d electron that really has none, as it does the metal SrVO₃, and VO₂, whose ions really pair."], "caution": "Some of these results are doubtful; see the notes after them.", "structure": {"cell": {"a": 5.197, "b": 5.23, "c": 5.577, "alpha": 62.21, "beta": 62.53, "gamma": 60.97}, "sites": [["Mg", "1a", 0, 0, 0], ["Mg", "1a", 0.5013, 0.4847, 0.5068], ["In", "1a", 0.2922, 0.2778, 0.1439], ["W", "1a", 0.7945, 0.7934, 0.6183], ["O", "1a", 0.0532, 0.706, 0.8118], ["O", "1a", 0.1832, 0.5998, 0.3284], ["O", "1a", 0.4066, 0.0739, 0.8097], ["O", "1a", 0.6056, 0.8716, 0.3378], ["O", "1a", 0.6928, 0.4071, 0.8166], ["O", "1a", 0.8797, 0.1851, 0.3257]], "relaxed_in": "r²SCAN+U (U = 3 eV on W)", "starting_structure": "a calculated one from the Alexandria database"}, "values": {"refractive_index_at_long_wavelengths": 2.12, "electronic_permittivity": 4.49, "refractive_index_at_589_nm": 2.13, "refractive_index_at_589_nm_by_polarisation": {"at 23° from b": 2.03, "at 46° from c": 2.12, "at 34° from a": 2.23}, "birefringence_at_long_wavelengths": 0.053, "birefringence_at_589_nm": 0.197, "abbe_number": null, "onset_of_direct_absorption_at_1_per_μm_eV": 1.7, "onset_above_band_gap_eV": 0.36, "onset_of_direct_absorption_at_10_per_μm_eV": 4.12, "direct_absorption_at_589_nm_per_μm": 4.8, "efficiency_of_an_ideal_solar_cell_0.5_μm_thick_by_direct_absorption_percent": 16.9}, "ground_state": {"method": "r²SCAN+U", "program": "dft", "energy_above_hull_meV_per_atom": 60, "magnetic_order": "ferromagnetic"}, "notes_on_the_results": {"notes": ["Every transition is moved down by 0.14 eV, which makes the least direct gap 1.42 eV, as in HSE06. The band gap in HSE06 is 1.34 eV, and without phonons nothing is absorbed between the two.", "The transition across r²SCAN+U's least direct gap, at the zone-boundary point k = (0.5, 0, 0.5), is weak: its Kane energy 2|p|²/m is 0.03 eV, as a mean over polarisations. The first transition at that point whose mean Kane energy is 1 eV or more lies 2.68 eV higher.", "Some polarisation reaches 1 per μm at 1.55 eV, and at 1.78 eV all of them do, a spread of 0.23 eV. The first polarisation lies at 50° from c and the last at 34° from c, 67° apart.", "Up to 8 eV, the mean ε₂, smoothed, has peaks of 1.1 at 1.9 eV and 4.6 at 5.6 eV.", "Light of 589 nm lies above the direct gap, so the index there is the real part of a complex one, which we haven't tested and which can change fast with the wavelength. The mean index doesn't rise from 656 nm to 486, where it is 2.23 and 2.12, so it has no Abbe number.", "Sunlight (AM1.5G) offers 35.0 mA/cm² above the band gap of 1.34 eV, of which a film 500 nm thick on a mirror, with no reflection at its front, absorbs 17.9 by direct transitions. With only the radiative loss of a perfect absorber with that gap, a film's efficiency would be 16.9%.", "HSE06 can hold up moments and open a false gap in a compound of a 4d or 5d metal that is really a metal, as many ruthenates and molybdates are.", "The remaining notes are on the crystal's structure and ground state.", "The lowest calculated mixture of competing phases rests on the fitted energy of W, with which that metal's compounds are usually off by 0.1 eV for each of its atoms, and seldom by over 0.3. Alloys and other metal-rich compounds of W are left out in r²SCAN+U, and one of them might lower the mixture."]}, "run_times": {"this_property": ["HSE06 single point with band energies (10 atoms, 4×4×4 k-mesh, bands at 2 k-points, spin-polarised): 39 s on 16 vCPUs (AMD EPYC).", "PBEsol+U single point, 2 runs (10 atoms, 3×3×3 k-mesh, spin-polarised): 8 s each on 4 vCPUs (AMD EPYC).", "PBEsol+U search for the lowest filling of the orbitals (10 atoms, 3×3×3 k-mesh, spin-polarised, light settings): 32 s on 4 vCPUs (AMD EPYC).", "HSE06 single point with band energies (10 atoms, 4×4×4 k-mesh, bands at 2 k-points, spin-polarised): 93 s on 16 vCPUs (AMD EPYC).", "r²SCAN+U single point with independent-particle optics, 2 runs (10 atoms, 384 k-points, spin-polarised): 59 s (1 k-point for the optics, 20 empty bands) and 5.5 min (32 empty bands) on 16 vCPUs (AMD EPYC).", "Together these used 2.4 vCPU-hours."]}}